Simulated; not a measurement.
{"formula": "Ca2NiAsN", "space_group": "P4/mmm", "property": "a calculation that gave no result", "of": {"calculation": "the spins' linear response", "settings": {"transition": "Curie", "functional": "r2SCAN"}}, "method": {"name": "the spins' linear response, for the crystal as relaxed in r²SCAN", "program": "dft"}, "caution": "The crystal's structure or ground state is in some doubt; see the notes after the results.", "structure": {"cell": {"a": 5.108, "c": 3.487}, "sites": [["Ca", "2e", 0, 0.5, 0.5], ["Ni", "1a", 0, 0, 0], ["As", "1c", 0.5, 0.5, 0], ["N", "1b", 0, 0, 0.5]], "relaxed_in": "r²SCAN", "starting_structure": "a calculated one from the Alexandria database"}, "ground_state": {"method": "r²SCAN", "program": "dft", "energy_above_hull_meV_per_atom": 73, "magnetic_order": "ferromagnetic", "kind_of_order_is_decided_in_this_method": false}, "notes_on_the_results": {"notes": ["The calculation in r²SCAN gave no ordering temperature. In this calculation the moments die, so there is nothing to couple.", "The remaining notes are on the crystal's structure and ground state.", "DFT often gives a metal weak moments that the real one lacks, so this one's may not be real."]}, "run_times": {"this_calculation": ["r²SCAN single point (5 atoms, 160 k-points, spin-polarised, light settings): 8 s on 4 vCPUs (Intel Xeon)."]}}